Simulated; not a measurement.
{"property": "binding of a point defect to a dislocation", "host": "GaAs", "host_structure": "zinc-blende", "dislocation": "perfect screw dislocation", "burgers_vector": "1/2⟨110⟩, 4.01 Å long", "line": "⟨110⟩", "form": "glide set, reconstructed with a double period, which in r²SCAN lies 0.04 eV/Å above the lowest form found", "defect": "C in place of As", "series": ["Substitutes for As, and its vacancy, at the perfect screw dislocation (glide set) in GaAs, by defect", "C in place of As at the dislocations of GaAs, by dislocation"], "definition": "The defect's energy in the perfect crystal less that at its best place found at the core, each over the same cell without it, so that a positive value means attraction. The defect is defined by the atoms added and removed, and may take any shape. The main value has the Fermi level at the middle of each method's own gap, and on each side the charge that HSE06 makes stable there, among those found. The cores' own bands keep their filling.", "cell": "A periodic cell of 576 atoms, 16.0 Å long along the line, has two straight dislocations of opposite sign. Each lies 20 Å from the nearest other, and the cell was strained to cancel its mean stress, except along the line. They were begun undissociated, and the cell is too small for widely split partials. One dislocation takes the defect.", "method": "Plane-wave PAW DFT in our DFT code, at 0 K, with no vibrations or spin–orbit coupling. Every run has a cutoff of 330 eV (the middle of its fade, and below the program's default for many elements), with our DFT code's larger frozen core for As, and Gaussian smearing of 0.01 eV. r²SCAN relaxed the structures, at its own lattice. The values in HSE06 and a dielectric-dependent r²SCAN hybrid (8.6% exact exchange, which is 1/ε∞ in r²SCAN) are single points on those. Each supercell's energy follows our DFT code's search for lower electronic states, magnetic ones included. The reference is a perfect supercell of 576 atoms with the same length along the line. Forces are under 0.02 eV/Å, at the k-point (¼, ¼, ¼). Charged cells have Kumagai and Oba's correction, with r²SCAN's static permittivity (a mean of 13.7), and the two cells are aligned by the potential at the atoms farthest from the cores. A charge counts only where our own test finds its carriers bound to the defect, and not spread through the cell or along a core. A carrier that only a hybrid's own relaxation would trap is missed.", "search": "At the core the learned potential PET-MAD made 63 relaxations, from unlike sites and from random leaps. At each charge of the main search another learned potential relaxed 43 starts. DFT relaxed 27 structures: the lowest of those and some sites picked for their strain or bonding, and at other charges its own lowest and some with a bond opened. The perfect crystal was searched likewise, with 3 in DFT.", "known_errors": "This kind of calculation missed its small check against measurements. In Si, r²SCAN binds neutral O 44% and neutral B 90% more strongly than measured, and neutral Au 53% more weakly, though measurements average over sites. A weaker check of sites, mostly against images of nitride alloys, passed with 9 of 10: in eight cases in GaN, AlN and diamond (four from one experiment) r²SCAN puts the solute on the observed side of the core, as its size alone would, and in GaN it picks the dislocation that gathers more Al, but not the one that gathers more Mg. Binding energies in other hosts, and the charge levels, are unchecked. In 15 repeats, a cell with 1.8 times the atoms changed r²SCAN's binding by 0.025 eV (3%) on average, and by up to 0.08 eV (20%) for a charged dopant in GaAs. In 5, a longer line changed it by 0.016 eV (1%) on average. In 29 random cases, two searches from different seeds, one twice as wide and neither with exchanges of atoms, gave main values within 0.05 eV in 25. For a vacancy and an interstitial in SiC they differed by 0.6 and 0.7 eV (19 and 66%). In 6 cases the energy at some charge differed by over 0.1 eV, so the other charges and the levels are less sure. On 67 bindings in 14 semiconductors, r²SCAN in VASP differed by 0.024 eV (2%) on average, and at most by 0.18 eV (43%), for Cu in InP. That leaves out five in which VASP ended in another spin state, and those in which it gave no value. In 58 tests of r²SCAN, PBEsol and RPBE on small cells, these settings gave forces within 0.5% of those at 600 eV with the default cores.", "charge": {"at_the_core": -1, "in_the_perfect_crystal": -1}, "binding_energy_eV": {"r²SCAN": 0.26, "HSE06": 0.26, "dielectric-dependent r²SCAN hybrid": 0.28}, "agreement": "All find attraction. They span 0.02 eV, or 8% of their mean size.", "by_charge": {"+3": {"r²SCAN at the core": "4 Ga at 1.96–2.10 Å, 0.0 μB, but not stable while the clean core is neutral, so the core itself may hold these carriers", "r²SCAN in the perfect crystal": "not calculated"}, "+2": {"r²SCAN at the core": "leaves holes in a band", "r²SCAN in the perfect crystal": "not calculated"}, "+1": {"r²SCAN at the core": "4 Ga at 1.96–2.09 Å, 0.0 μB", "r²SCAN in the perfect crystal": "leaves holes in a band"}, "0": {"r²SCAN at the core": "4 Ga at 1.96–2.09 Å, 1.0 μB, and metastable, as freeing carriers to a band gains 0.30 eV", "r²SCAN in the perfect crystal": "leaves holes in a band"}, "−1": {"r²SCAN at the core": "4 Ga at 2.00–2.05 Å, 0.0 μB", "r²SCAN in the perfect crystal": "4 Ga at 2.04 Å, 0.0 μB", "binding_eV": {"r²SCAN": 0.26, "HSE06": 0.26}}, "−2": {"r²SCAN at the core": "changes the other dislocation's bonds, probably by passing carriers to it", "r²SCAN in the perfect crystal": "not calculated"}}, "charge_levels": {"about": "Transitions between the charges that count, in eV above the perfect crystal's valence edge, so with no shallow, hydrogen-like ones. HSE06 has only the charges that r²SCAN makes stable, or nearly so, in or near its gap, at the core or in the crystal. The core's are given only within the window in which the clean core stays neutral, as judged by the clean array's bands and by opening a bond to trap two carriers. Here it's narrowed by a deeper trap, which separate runs found by relaxing a guest's charged form without the guest.", "r²SCAN": {"crystal's_gap": 0.96, "in_the_perfect_crystal": "none found", "window": [0.14, 0.79], "at_the_core": "none found", "binding_eV_with_the_Fermi_level_at_the_window's_ends": [0.26, 0.26]}, "HSE06": {"crystal's_gap": 1.36, "in_the_perfect_crystal": "none found", "window": [0.17, 1.1], "at_the_core": {"+1/−1": 0.38}, "binding_eV_with_the_Fermi_level_at_the_window's_ends": [0.68, 0.26]}}, "by_place": {"about": "r²SCAN's binding at each unlike place that it relaxed, with the charge −1 there and in the perfect crystal.", "columns": ["x from the core's middle (Å)", "y", "the clean site's volume (% over the crystal's)", "nearest atoms", "binding (eV)"], "rows": [[4.1, -0.4, -3.6, "4 Ga at 2.00–2.05 Å", 0.26], [1.8, -3.7, -3.3, "4 Ga at 2.01–2.05 Å", 0.24], [-3.3, -0.2, 0.1, "4 Ga at 2.02–2.06 Å", 0.03], [-9.9, -10.1, 0.2, "4 Ga at 2.04 Å", -0.02, "between the dislocations"], [-3.2, -0.2, 5.2, "4 Ga at 1.98–2.10 Å", -0.15], [-3.2, -0.1, 5.2, "4 Ga at 2.01–2.06 Å", -0.28], [0.6, -0.5, 5.6, "3 Ga + 1 As at 2.03–2.18 Å", -0.41]]}, "structures_in_r²SCAN": {"about": "Of the main states. Atoms are given in Å from the guest, with z along the line, and at the core y normal to {111}. The crystal's nearest neighbours are 2.45 Å apart. A Löwdin charge depends on its basis, and suits only a comparison of the two places.", "clean_core": {"period_ang": 8.02, "in_8.02_ang_of_line": {"rings_of_3_4_5_or_7_atoms": {"5": 4, "7": 8}, "atoms_without_their_four_usual_neighbours": {"As bonded to 1 As and 3 Ga": 2, "Ga bonded to 3 As and 1 Ga": 2}}, "shortest_and_longest_bonds_ang": {"Ga–As": [2.39, 2.62], "As–As": [2.59, 2.59], "Ga–Ga": [2.61, 2.61]}, "least_and_greatest_bond_angle_deg": [91, 127]}, "at_the_core": {"ang_from_the_core's_middle": 4.1, "clean_site's_Voronoi_volume_percent_over_the_crystal's": -3.6, "clean_site's_neighbours": {"Ga": 4}, "electron's_potential_energy_at_the_clean_site_over_the_far_atoms'_eV": 0.05, "nearest_atoms": "4 Ga at 2.00–2.05 Å", "ang_off_its_site": 0.05, "host_atoms_that_moved_over_0.3_bonds": 0, "Lowdin_charge_e": -0.76, "moment_added_to_the_cell_muB": 0.0, "charge_correction_eV": 0.04, "atoms": ["C 0.00 0.00 0.00", "Ga 1.87 0.72 0.11", "Ga -1.02 0.75 -1.56", "Ga -0.02 -2.03 -0.24", "Ga -1.08 0.62 1.63", "As -3.42 -0.09 0.97", "As -3.36 -0.06 -1.58", "As -1.41 3.23 -1.22", "As 1.08 -3.17 1.67", "As 3.25 0.04 -1.90", "As 2.02 3.22 0.50", "As 3.25 0.06 2.05", "As -0.23 0.02 -3.92", "As -0.22 0.03 3.93", "As -2.22 -3.30 -0.61", "As 1.06 -3.17 -2.25", "As -1.41 3.11 2.69"]}, "in_the_perfect_crystal": {"nearest_atoms": "4 Ga at 2.04 Å", "ang_off_its_site": 0.0, "host_atoms_that_moved_over_0.3_bonds": 0, "Lowdin_charge_e": -0.75, "moment_added_to_the_cell_muB": 0.0, "charge_correction_eV": 0.04, "atoms": ["C 0.00 0.00 0.00", "Ga 1.92 0.68 0.00", "Ga 0.00 -2.04 0.00", "Ga -0.96 0.68 1.67", "Ga -0.96 0.68 -1.67", "As 1.12 -3.19 1.94", "As 1.12 -3.19 -1.95", "As -2.24 -3.19 0.00", "As 3.38 0.01 1.94", "As -3.37 0.01 1.96", "As -1.13 3.18 1.96", "As 3.38 0.01 -1.94", "As 2.26 3.18 0.00", "As -3.37 0.01 -1.96", "As -1.13 3.18 -1.96", "As -0.01 0.01 3.91", "As -0.01 0.01 -3.92"]}}, "run_times": ["r²SCAN relaxation of the host alone in the dipole's cell, with a search for lower electronic states, in our DFT code (576 atoms): 50 s on one H100.", "a search of a defect's sites and shapes, with the learned potential PET-MAD, 2 runs (576 atoms): 131 to 253 s each on 16 vCPUs (AMD EPYC).", "r²SCAN relaxation of the defect in the dipole's cell, with a search for lower electronic states, in our DFT code, 26 runs (576 atoms): 46 to 142 s each on one H100.", "relaxations with a learned potential, and not DFT, 9 runs (576 atoms): 4 to 12 s each on one shared H100.", "r²SCAN relaxation of the defect in the dipole's cell, with a search for lower electronic states, in our DFT code (576 atoms): 91 s on one H200.", "r²SCAN relaxation of the host after the guest has left, in the dipole's cell, with a search for lower electronic states, in our DFT code, 3 runs (576 atoms): 57 to 86 s each on one H100.", "HSE06 single point of the defect in the dipole's cell, with a search for lower electronic states, in our DFT code, 3 runs (576 atoms): 95 to 100 s each on one H100.", "HSE06 single point of the host alone in the dipole's cell, with a search for lower electronic states, in our DFT code (576 atoms): 85 s on one H200.", "r²SCAN relaxation of carriers that the clean core traps, in the dipole's cell, with a search for lower electronic states, in our DFT code, 3 runs (576 atoms): 52 to 392 s each on one H200.", "HSE06 single point of carriers that the clean core traps, in the dipole's cell, with a search for lower electronic states, in our DFT code, 2 runs (576 atoms): 87 to 94 s each on one H200.", "r²SCAN relaxation of carriers that the clean core traps, in the dipole's cell, with a search for lower electronic states, in our DFT code (576 atoms): 57 s on one H100.", "dielectric-dependent r²SCAN hybrid single point of the defect in the dipole's cell, with a search for lower electronic states, in our DFT code (576 atoms): 124 s on one H100.", "dielectric-dependent r²SCAN hybrid single point of the host alone in the dipole's cell, with a search for lower electronic states, in our DFT code (576 atoms): 117 s on one H200.", "r²SCAN relaxation of the host alone in the perfect supercell, with a search for lower electronic states, in our DFT code (576 atoms): 41 s on one H100.", "r²SCAN relaxation of the defect in the perfect supercell, with a search for lower electronic states, in our DFT code, 3 runs (576 atoms): 49 to 56 s each on one H200.", "HSE06 single point of the defect in the perfect supercell, with a search for lower electronic states, in our DFT code (576 atoms): 93 s on one H200.", "HSE06 single point of the host alone in the perfect supercell, with a search for lower electronic states, in our DFT code (576 atoms): 87 s on one H200.", "dielectric-dependent r²SCAN hybrid single point of the defect in the perfect supercell, with a search for lower electronic states, in our DFT code (576 atoms): 117 s on one H200.", "dielectric-dependent r²SCAN hybrid single point of the host alone in the perfect supercell, with a search for lower electronic states, in our DFT code (576 atoms): 114 s on one H200."]}